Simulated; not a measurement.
{"pair": "Ar–Y", "atomic_numbers": [18, 39], "series": ["Short-range repulsion between Ar and another atom", "Short-range repulsion between Y and another atom"], "about": "The energy of two neutral atoms as they're pushed together, over that of the separate atoms in the same method. It sets how an ion scatters and slows in plasma etching, sputtering and implantation. Each value is that of the lowest electronic state found with the nuclei at rest. A real collision can be too fast to stay in that state, and can eject electrons, and in a solid the neighbours change the last few eV.", "method": "All-electron calculations in PySCF, spin-unrestricted, with scalar relativity (spin-free X2C), Gaussian nuclei, density fitting and no spin–orbit coupling. The basis is Dyall's uncontracted all-electron triple-zeta one, to which we added even-tempered diffuse functions, and d and f functions in its gaps. It has no counterpoise correction. Of the functionals, r²SCAN is the main one, and only ωB97M-V has a term for dispersion.", "search": "At each distance r²SCAN searched the spins and the numbers of filled σ, π, δ and φ orbitals, in the like double-zeta basis, with real orbitals and the symmetry C2v. It moved one electron at a time, tried the neighbouring distances' configurations and orbitals, and tried opposite spins on the two atoms. The other methods ranked up to twelve of its configurations within 2 eV of its lowest, in that basis. Its own lowest few and each of theirs were then run in the triple-zeta basis, where each method gives its lowest. They all start from r²SCAN's orbitals, so they can miss a state that it puts higher or lacks, as where Hartree–Fock would part the two spins further, or slide into another of the same symmetry. No solution's stability was tested, so one may be a saddle point, and too high. For each free atom, up to eight within 2 eV were run in every method. A d-block atom was also run from every high-spin filling of its s and d orbitals, and of their hybrids. Under about 100 eV, Hartree–Fock then made a like search of its own for the pair, and gives the lower of its two results. MP2 and CCSD(T) weren't run on that search's states.", "correlated_methods": "CCSD(T) is unrestricted MP2 in the triple-zeta basis, plus the difference between CCSD(T) and MP2 in the double-zeta one, without its highest empty orbitals. For the pair it's the lowest over the configurations that are lowest in r²SCAN, ωB97M-V or MP2. A run with an amplitude over 0.6 has broken down, and isn't counted, for the pair or for an atom. CCSD(T) also needs the same Hartree–Fock determinant in both bases. So under 100 eV it isn't given where a jump in the difference between their MP2 correlation energies suggests otherwise, as at about 0.2% of points. MP2 and CCSD(T) correlate the outer 19 of the 57 electrons, and are given only at distances where a gap still lies between those and the rest. In MP2 tests of four heavy pairs that freeze shallow shells, that raised the repulsion by up to 4% at 20 to 110 eV, and by up to 16% at a few eV.", "formulas": "ZBL, Kr–C and Molière aren't calculations of this pair. They're the general screened Coulomb formulas that simulators of sputtering and implantation use, with the last two on Firsov's screening length, as in SDTrimSP's manual (Mutzke et al., report IPP 2019-02).", "numerical_checks": "A sample of 89 pairs was searched again, about twice as widely. Atoms with open d shells are the hardest to search, and there is one such atom in 39 of those pairs, and two in 14. Of the sample's 1845 distances, the second search was over 0.05 eV lower at 5 (at worst by 0.08 eV, for Mg–La at 2.2 Å, or 4% of its energy of 2.11 eV), and the first at 4 (at worst by 0.12 eV, for Br–Zr at 2 Å, or 7.1% of its energy of -1.67 eV). At 24 test geometries of 12 pairs, a much finer grid, exact integrals on the same density, and dropping fewer nearly dependent functions each moved r²SCAN's repulsion by at most 0.004 eV, and at most 0.7%.", "lab_check": "This sort of pair hasn't been checked against measurements, which we have only for pairs of noble gases. Pairs of noble gases missed our check against 26 curves of 14 pairs, which were fitted to the scattering of fast beams between 1954 and 1974, and mostly come from one review (Leonas, Sov. Phys. Usp. 15, 266 (1973)). At the middles of those curves, from 0.4 to 78 eV, r²SCAN's closest approach is off by a mean 5.4% (the mark was 5%, the signed mean is +3.7% and the worst 13%), CCSD(T)'s by 5.4% and the ZBL formula's by 9.7%. In its changes between pairs, of a mean 0.61 Å, r²SCAN is off by 21% (the mark was a third), with the right sign in 219 of the 222 over 0.1 Å.", "free_atoms_in_r²SCAN": {"Ar": {"spin": 0, "highest_filled_level_eV": -10.71}, "Y": {"spin": 1, "highest_filled_level_eV": -3.2}}, "energies_eV": [{"distance_Å": 0.25, "r²SCAN": 7691.8, "LDA": 7674.3, "PBE0": 7688.4, "ωB97M-V": 7693.3, "Hartree–Fock": 7701.3, "ZBL": 7665.3, "Kr–C": 7654.6, "Molière": 7606.5}, {"distance_Å": 0.3, "r²SCAN": 5043.6, "LDA": 5028.5, "PBE0": 5040.9, "ωB97M-V": 5045.1, "Hartree–Fock": 5051.9, "ZBL": 4998.0, "Kr–C": 5036.5, "Molière": 5164.6}, {"distance_Å": 0.35, "r²SCAN": 3511.7, "LDA": 3497.9, "PBE0": 3509.5, "ωB97M-V": 3513.3, "Hartree–Fock": 3521.2, "MP2": 3518.3, "CCSD(T)": 3519.0, "ZBL": 3399.5, "Kr–C": 3449.6, "Molière": 3670.7}, {"distance_Å": 0.4, "r²SCAN": 2511.2, "LDA": 2499.3, "PBE0": 2509.7, "ωB97M-V": 2512.9, "Hartree–Fock": 2521.8, "MP2": 2517.6, "CCSD(T)": 2518.7, "ZBL": 2389.9, "Kr–C": 2435.9, "Molière": 2695.1}, {"distance_Å": 0.45, "r²SCAN": 1785.2, "LDA": 1776.0, "PBE0": 1783.9, "ωB97M-V": 1786.5, "Hartree–Fock": 1792.0, "MP2": 1788.6, "CCSD(T)": 1789.6, "ZBL": 1725.5, "Kr–C": 1762.5, "Molière": 2026.1}, {"distance_Å": 0.5, "r²SCAN": 1302.5, "LDA": 1294.9, "PBE0": 1301.7, "ωB97M-V": 1303.9, "Hartree–Fock": 1308.5, "MP2": 1305.0, "CCSD(T)": 1306.0, "ZBL": 1273.3, "Kr–C": 1301.2, "Molière": 1550.1}, {"distance_Å": 0.6, "r²SCAN": 754.7, "LDA": 749.0, "PBE0": 754.5, "ωB97M-V": 756.4, "Hartree–Fock": 760.7, "MP2": 756.8, "CCSD(T)": 757.8, "ZBL": 729.9, "Kr–C": 744.7, "Molière": 941.6}, {"distance_Å": 0.7, "r²SCAN": 475.5, "LDA": 470.7, "PBE0": 475.5, "ωB97M-V": 477.1, "Hartree–Fock": 481.9, "MP2": 477.5, "CCSD(T)": 478.5, "ZBL": 440.9, "Kr–C": 448.6, "Molière": 591.6}, {"distance_Å": 0.8, "r²SCAN": 311.3, "LDA": 306.9, "PBE0": 311.1, "ωB97M-V": 312.6, "Hartree–Fock": 318.1, "MP2": 313.0, "CCSD(T)": 314.2, "ZBL": 276.7, "Kr–C": 280.9, "Molière": 380.3}, {"distance_Å": 0.9, "r²SCAN": 205.8, "LDA": 201.6, "PBE0": 205.5, "ωB97M-V": 206.8, "Hartree–Fock": 211.9, "MP2": 207.2, "CCSD(T)": 208.2, "ZBL": 179.0, "Kr–C": 181.2, "Molière": 248.6}, {"distance_Å": 1.0, "r²SCAN": 136.7, "LDA": 133.4, "PBE0": 136.7, "ωB97M-V": 138.0, "Hartree–Fock": 141.2, "MP2": 137.8, "CCSD(T)": 138.9, "ZBL": 118.6, "Kr–C": 119.6, "Molière": 164.6}, {"distance_Å": 1.1, "r²SCAN": 93.26, "LDA": 90.32, "PBE0": 93.16, "ωB97M-V": 94.2, "Hartree–Fock": 97.55, "MP2": 94.04, "CCSD(T)": 94.96, "ZBL": 80.22, "Kr–C": 80.3, "Molière": 110.1}, {"distance_Å": 1.2, "r²SCAN": 65.06, "LDA": 62.6, "PBE0": 64.98, "ωB97M-V": 66.06, "Hartree–Fock": 69.56, "MP2": 65.95, "CCSD(T)": 66.63, "ZBL": 55.25, "Kr–C": 54.68, "Molière": 74.24}, {"distance_Å": 1.3, "r²SCAN": 45.33, "LDA": 43.06, "PBE0": 45.22, "ωB97M-V": 46.04, "Hartree–Fock": 49.43, "MP2": 45.91, "CCSD(T)": 46.49, "ZBL": 38.67, "Kr–C": 37.64, "Molière": 50.43}, {"distance_Å": 1.4, "r²SCAN": 31.79, "LDA": 29.81, "PBE0": 31.69, "ωB97M-V": 32.41, "Hartree–Fock": 35.34, "MP2": 32.2, "CCSD(T)": 32.75, "ZBL": 27.47, "Kr–C": 26.14, "Molière": 34.45}, {"distance_Å": 1.5, "r²SCAN": 22.39, "LDA": 20.66, "PBE0": 22.29, "ωB97M-V": 22.92, "Hartree–Fock": 25.41, "MP2": 22.75, "CCSD(T)": 23.21, "ZBL": 19.78, "Kr–C": 18.28, "Molière": 23.66}, {"distance_Å": 1.6, "r²SCAN": 15.76, "LDA": 14.25, "PBE0": 15.68, "ωB97M-V": 16.2, "Hartree–Fock": 18.27, "MP2": 16.11, "CCSD(T)": 16.43, "ZBL": 14.43, "Kr–C": 12.85, "Molière": 16.32}, {"distance_Å": 1.8, "r²SCAN": 7.72, "LDA": 6.613, "PBE0": 7.676, "ωB97M-V": 8.02, "Hartree–Fock": 9.361, "MP2": 8.08, "CCSD(T)": 8.149, "ZBL": 7.938, "Kr–C": 6.448, "Molière": 7.854}, {"distance_Å": 2.0, "r²SCAN": 3.751, "LDA": 2.967, "PBE0": 3.745, "ωB97M-V": 3.949, "Hartree–Fock": 4.773, "MP2": 4.063, "CCSD(T)": 3.996, "ZBL": 4.54, "Kr–C": 3.281, "Molière": 3.827}, {"distance_Å": 2.2, "r²SCAN": 1.853, "LDA": 1.231, "PBE0": 1.836, "ωB97M-V": 1.959, "Hartree–Fock": 2.496, "MP2": 2.067, "CCSD(T)": 2.054, "ZBL": 2.681, "Kr–C": 1.688, "Molière": 1.884}, {"distance_Å": 2.4, "r²SCAN": 0.912, "LDA": 0.474, "PBE0": 0.927, "ωB97M-V": 0.988, "Hartree–Fock": 1.398, "MP2": 1.082, "CCSD(T)": 1.049, "ZBL": 1.624, "Kr–C": 0.876, "Molière": 0.935}, {"distance_Å": 2.6, "r²SCAN": 0.473, "LDA": 0.164, "PBE0": 0.506, "ωB97M-V": 0.534, "Hartree–Fock": 0.87, "MP2": 0.617, "CCSD(T)": 0.577, "ZBL": 1.004, "Kr–C": 0.458, "Molière": 0.467}, {"distance_Å": 2.8, "r²SCAN": 0.265, "LDA": 0.039, "PBE0": 0.304, "ωB97M-V": 0.315, "Hartree–Fock": 0.595, "MP2": 0.385, "CCSD(T)": 0.349, "ZBL": 0.63, "Kr–C": 0.241, "Molière": 0.235}, {"distance_Å": 3.0, "r²SCAN": 0.158, "LDA": -0.014, "PBE0": 0.194, "ωB97M-V": 0.197, "Hartree–Fock": 0.425, "MP2": 0.255, "CCSD(T)": 0.227, "ZBL": 0.4, "Kr–C": 0.127, "Molière": 0.119}, {"distance_Å": 3.25, "r²SCAN": 0.087, "LDA": -0.043, "PBE0": 0.113, "ωB97M-V": 0.109, "Hartree–Fock": 0.291, "MP2": 0.156, "CCSD(T)": 0.137, "ZBL": 0.23, "Kr–C": 0.058, "Molière": 0.051}, {"distance_Å": 3.5, "r²SCAN": 0.045, "LDA": -0.055, "PBE0": 0.063, "ωB97M-V": 0.054, "Hartree–Fock": 0.199, "MP2": 0.093, "CCSD(T)": 0.079, "ZBL": 0.134, "Kr–C": 0.026, "Molière": 0.022}], "closest_approach": {"about": "The turning point of a head-on collision with that energy in the centre-of-mass frame, by interpolating each method's energies.", "values": [{"energy_eV": 1, "distance_Å": {"r²SCAN": 2.373, "LDA": 2.245, "PBE0": 2.376, "ωB97M-V": 2.396, "Hartree–Fock": 2.537, "MP2": 2.426, "CCSD(T)": 2.415, "ZBL": 2.602, "Kr–C": 2.359, "Molière": 2.381}, "formulas'_errors_in_%_of_r²SCAN's_distance": {"ZBL": 9.6, "Kr–C": -0.6, "Molière": 0.3}, "of_the_methods_but_Hartree–Fock": {"spread_in_%_of_r²SCAN's_distance": 7.6, "against_ZBL": "all stop the atoms closer together"}}, {"energy_eV": 3, "distance_Å": {"r²SCAN": 2.063, "LDA": 1.997, "PBE0": 2.062, "ωB97M-V": 2.078, "Hartree–Fock": 2.141, "MP2": 2.089, "CCSD(T)": 2.085, "ZBL": 2.156, "Kr–C": 2.027, "Molière": 2.068}, "formulas'_errors_in_%_of_r²SCAN's_distance": {"ZBL": 4.5, "Kr–C": -1.8, "Molière": 0.3}, "of_the_methods_but_Hartree–Fock": {"spread_in_%_of_r²SCAN's_distance": 4.4, "against_ZBL": "all stop the atoms closer together"}}, {"energy_eV": 10, "distance_Å": {"r²SCAN": 1.728, "LDA": 1.693, "PBE0": 1.726, "ωB97M-V": 1.737, "Hartree–Fock": 1.78, "MP2": 1.738, "CCSD(T)": 1.742, "ZBL": 1.721, "Kr–C": 1.672, "Molière": 1.734}, "formulas'_errors_in_%_of_r²SCAN's_distance": {"ZBL": -0.4, "Kr–C": -3.2, "Molière": 0.3}, "of_the_methods_but_Hartree–Fock": {"spread_in_%_of_r²SCAN's_distance": 2.8, "against_ZBL": "they disagree on the sign"}}, {"energy_eV": 30, "distance_Å": {"r²SCAN": 1.416, "LDA": 1.398, "PBE0": 1.415, "ωB97M-V": 1.422, "Hartree–Fock": 1.45, "MP2": 1.42, "CCSD(T)": 1.425, "ZBL": 1.374, "Kr–C": 1.362, "Molière": 1.437}, "formulas'_errors_in_%_of_r²SCAN's_distance": {"ZBL": -3.0, "Kr–C": -3.8, "Molière": 1.4}, "of_the_methods_but_Hartree–Fock": {"spread_in_%_of_r²SCAN's_distance": 1.9, "against_ZBL": "all stop the atoms farther apart"}}, {"energy_eV": 100, "distance_Å": {"r²SCAN": 1.081, "LDA": 1.073, "PBE0": 1.081, "ωB97M-V": 1.084, "Hartree–Fock": 1.093, "MP2": 1.083, "CCSD(T)": 1.086, "ZBL": 1.043, "Kr–C": 1.044, "Molière": 1.124}, "formulas'_errors_in_%_of_r²SCAN's_distance": {"ZBL": -3.5, "Kr–C": -3.4, "Molière": 4.0}, "of_the_methods_but_Hartree–Fock": {"spread_in_%_of_r²SCAN's_distance": 1.2, "against_ZBL": "all stop the atoms farther apart"}}, {"energy_eV": 300, "distance_Å": {"r²SCAN": 0.809, "LDA": 0.805, "PBE0": 0.809, "ωB97M-V": 0.81, "Hartree–Fock": 0.814, "MP2": 0.81, "CCSD(T)": 0.811, "ZBL": 0.782, "Kr–C": 0.786, "Molière": 0.855}, "formulas'_errors_in_%_of_r²SCAN's_distance": {"ZBL": -3.3, "Kr–C": -2.9, "Molière": 5.8}, "of_the_methods_but_Hartree–Fock": {"spread_in_%_of_r²SCAN's_distance": 0.7, "against_ZBL": "all stop the atoms farther apart"}}, {"energy_eV": 1000, "distance_Å": {"r²SCAN": 0.546, "LDA": 0.545, "PBE0": 0.546, "ωB97M-V": 0.546, "Hartree–Fock": 0.547, "MP2": 0.547, "CCSD(T)": 0.547, "ZBL": 0.542, "Kr–C": 0.546, "Molière": 0.587}, "formulas'_errors_in_%_of_r²SCAN's_distance": {"ZBL": -0.7, "Kr–C": -0.1, "Molière": 7.6}, "of_the_methods_but_Hartree–Fock": {"spread_in_%_of_r²SCAN's_distance": 0.3, "against_ZBL": "all stop the atoms farther apart"}}, {"energy_eV": 3000, "distance_Å": {"r²SCAN": 0.3733, "LDA": 0.3726, "PBE0": 0.3732, "ωB97M-V": 0.3734, "Hartree–Fock": 0.3738, "MP2": 0.374, "CCSD(T)": 0.374, "ZBL": 0.3673, "Kr–C": 0.3696, "Molière": 0.3822}, "formulas'_errors_in_%_of_r²SCAN's_distance": {"ZBL": -1.6, "Kr–C": -1.0, "Molière": 2.4}, "of_the_methods_but_Hartree–Fock": {"spread_in_%_of_r²SCAN's_distance": 0.4, "against_ZBL": "all stop the atoms farther apart"}}]}, "momentum_transfer_cross_section": {"about": "The classical scattering integral of 1 − cos θ over the impact area, at that energy in the centre-of-mass frame, by our own quadrature. A calculated curve counts only where it's positive, so the pair's attraction is left out. The nuclear stopping is the energy that the moving atom loses to one at rest, integrated over the impact area, and so is that area times half its loss in a head-on collision. It's for the elements' mean masses, and leaves out electronic stopping.", "values": [{"energy_eV": 100, "area_Å²": {"r²SCAN": 4.38, "LDA": 4.31, "PBE0": 4.38, "ωB97M-V": 4.41, "Hartree–Fock": 4.52, "MP2": 4.4, "CCSD(T)": 4.43, "ZBL": 4.05, "Kr–C": 4.05, "Molière": 4.63}, "formulas'_errors_in_%_of_r²SCAN's_area": {"ZBL": -7.6, "Kr–C": -7.5, "Molière": 5.7}, "nuclear_stopping": {"Ar on Y": {"energy_in_the_laboratory_eV": 145, "eV_Å²": {"r²SCAN": 272.0, "ZBL": 251.0}}, "Y on Ar": {"energy_in_the_laboratory_eV": 323, "eV_Å²": {"r²SCAN": 605.0, "ZBL": 559.0}}}}, {"energy_eV": 300, "area_Å²": {"r²SCAN": 2.54, "LDA": 2.51, "PBE0": 2.53, "ωB97M-V": 2.54, "Hartree–Fock": 2.57, "MP2": 2.54, "CCSD(T)": 2.55, "ZBL": 2.35, "Kr–C": 2.37, "Molière": 2.79}, "formulas'_errors_in_%_of_r²SCAN's_area": {"ZBL": -7.3, "Kr–C": -6.5, "Molière": 10.2}, "nuclear_stopping": {"Ar on Y": {"energy_in_the_laboratory_eV": 435, "eV_Å²": {"r²SCAN": 472.0, "ZBL": 437.0}}, "Y on Ar": {"energy_in_the_laboratory_eV": 968, "eV_Å²": {"r²SCAN": 1050.0, "ZBL": 973.0}}}}, {"energy_eV": 1000, "area_Å²": {"r²SCAN": 1.22, "LDA": 1.22, "PBE0": 1.22, "ωB97M-V": 1.23, "Hartree–Fock": 1.23, "MP2": 1.23, "CCSD(T)": 1.23, "ZBL": 1.18, "Kr–C": 1.2, "Molière": 1.41}, "formulas'_errors_in_%_of_r²SCAN's_area": {"ZBL": -3.5, "Kr–C": -2.3, "Molière": 15.3}, "nuclear_stopping": {"Ar on Y": {"energy_in_the_laboratory_eV": 1449, "eV_Å²": {"r²SCAN": 759.0, "ZBL": 732.0}}, "Y on Ar": {"energy_in_the_laboratory_eV": 3226, "eV_Å²": {"r²SCAN": 1690.0, "ZBL": 1630.0}}}}, {"energy_eV": 3000, "area_Å²": {"r²SCAN": 0.585, "LDA": 0.583, "PBE0": 0.584, "ωB97M-V": 0.585, "Hartree–Fock": 0.586, "MP2": 0.585, "CCSD(T)": 0.586, "ZBL": 0.569, "Kr–C": 0.578, "Molière": 0.646}, "formulas'_errors_in_%_of_r²SCAN's_area": {"ZBL": -2.6, "Kr–C": -1.1, "Molière": 10.6}, "nuclear_stopping": {"Ar on Y": {"energy_in_the_laboratory_eV": 4348, "eV_Å²": {"r²SCAN": 1090.0, "ZBL": 1060.0}}, "Y on Ar": {"energy_in_the_laboratory_eV": 9677, "eV_Å²": {"r²SCAN": 2420.0, "ZBL": 2360.0}}}}]}, "electronic_states": {"about": "In r²SCAN. The screening is the energy as a share of the bare nuclei's repulsion. The spin is the excess of electrons with one spin over those with the other, or 2S. Where S² is well over S(S + 1), the determinant mixes several spin states, and its spin needn't be the true ground state's. Other methods' spins are given where their lowest configuration's differs. A dipole is positive if the second atom's end is. The next configuration's energy is over the lowest's, and is given only where one that was run lies within 1 eV. It has to differ in its numbers of σ, π, δ or φ electrons, or of doubly filled orbitals.", "values": [{"distance_Å": 0.25, "screening": 0.19, "electrons": "24 σ, 25 π, 8 δ", "spin": 1, "S²": 0.78, "highest_filled_level_eV": -3.58, "dipole_D": 1.91, "spin_in_other_methods": {"Hartree–Fock": 3}, "next_configuration_eV": 0.44, "starts_tried": 10}, {"distance_Å": 0.3, "screening": 0.15, "electrons": "24 σ, 25 π, 8 δ", "spin": 1, "S²": 0.79, "highest_filled_level_eV": -3.54, "dipole_D": 1.04, "spin_in_other_methods": {"Hartree–Fock": 3}, "next_configuration_eV": 0.32, "starts_tried": 16}, {"distance_Å": 0.35, "screening": 0.122, "electrons": "24 σ, 25 π, 8 δ", "spin": 1, "S²": 0.81, "highest_filled_level_eV": -3.17, "dipole_D": 0.63, "spin_in_other_methods": {"Hartree–Fock": 3}, "next_configuration_eV": 0.5, "starts_tried": 14}, {"distance_Å": 0.4, "screening": 0.0994, "electrons": "25 σ, 24 π, 8 δ", "spin": 1, "S²": 0.75, "highest_filled_level_eV": -2.99, "dipole_D": -0.37, "starts_tried": 7}, {"distance_Å": 0.45, "screening": 0.0795, "electrons": "25 σ, 24 π, 8 δ", "spin": 1, "S²": 0.75, "highest_filled_level_eV": -2.74, "dipole_D": -0.97, "starts_tried": 7}, {"distance_Å": 0.5, "screening": 0.0644, "electrons": "25 σ, 24 π, 8 δ", "spin": 1, "S²": 0.75, "highest_filled_level_eV": -2.78, "dipole_D": -0.93, "starts_tried": 6}, {"distance_Å": 0.6, "screening": 0.0448, "electrons": "25 σ, 24 π, 8 δ", "spin": 1, "S²": 0.75, "highest_filled_level_eV": -2.83, "dipole_D": -0.95, "next_configuration_eV": 0.81, "starts_tried": 6}, {"distance_Å": 0.7, "screening": 0.0329, "electrons": "24 σ, 25 π, 8 δ", "spin": 1, "S²": 0.75, "highest_filled_level_eV": -2.37, "dipole_D": 1.37, "next_configuration_eV": 0.05, "starts_tried": 6}, {"distance_Å": 0.8, "screening": 0.0246, "electrons": "24 σ, 25 π, 8 δ", "spin": 1, "S²": 0.76, "highest_filled_level_eV": -2.69, "dipole_D": 1.3, "next_configuration_eV": 0.52, "starts_tried": 14}, {"distance_Å": 0.9, "screening": 0.0183, "electrons": "25 σ, 24 π, 8 δ", "spin": 1, "S²": 0.75, "highest_filled_level_eV": -3.09, "dipole_D": 0.26, "spin_in_other_methods": {"Hartree–Fock": 5}, "next_configuration_eV": 0.01, "starts_tried": 21}, {"distance_Å": 1.0, "screening": 0.0135, "electrons": "25 σ, 26 π, 6 δ", "spin": 5, "S²": 8.75, "highest_filled_level_eV": -3.85, "dipole_D": 1.48, "spin_in_other_methods": {"LDA": 1, "MP2": 1}, "next_configuration_eV": 0.14, "starts_tried": 24}, {"distance_Å": 1.1, "screening": 0.0101, "electrons": "26 σ, 25 π, 6 δ", "spin": 3, "S²": 3.77, "highest_filled_level_eV": -3.25, "dipole_D": 0.75, "spin_in_other_methods": {"Hartree–Fock": 5, "MP2": 1}, "next_configuration_eV": 0.06, "starts_tried": 25}, {"distance_Å": 1.2, "screening": 0.00772, "electrons": "27 σ, 24 π, 6 δ", "spin": 3, "S²": 3.76, "highest_filled_level_eV": -2.93, "dipole_D": -0.28, "spin_in_other_methods": {"MP2": 1, "CCSD(T)": 1}, "next_configuration_eV": 0.31, "starts_tried": 26}, {"distance_Å": 1.3, "screening": 0.00583, "electrons": "28 σ, 24 π, 5 δ", "spin": 1, "S²": 0.76, "highest_filled_level_eV": -3.09, "dipole_D": -0.26, "next_configuration_eV": 0.5, "starts_tried": 19}, {"distance_Å": 1.4, "screening": 0.0044, "electrons": "28 σ, 24 π, 5 δ", "spin": 1, "S²": 0.76, "highest_filled_level_eV": -2.66, "dipole_D": 0.15, "next_configuration_eV": 0.53, "starts_tried": 18}, {"distance_Å": 1.5, "screening": 0.00332, "electrons": "28 σ, 24 π, 5 δ", "spin": 1, "S²": 0.76, "highest_filled_level_eV": -2.49, "dipole_D": 0.19, "next_configuration_eV": 0.41, "starts_tried": 20}, {"distance_Å": 1.6, "screening": 0.00249, "electrons": "28 σ, 24 π, 5 δ", "spin": 1, "S²": 0.76, "highest_filled_level_eV": -2.44, "dipole_D": -0.03, "next_configuration_eV": 0.32, "starts_tried": 20}, {"distance_Å": 1.8, "screening": 0.00137, "electrons": "28 σ, 24 π, 5 δ", "spin": 1, "S²": 0.78, "highest_filled_level_eV": -2.53, "dipole_D": -0.96, "next_configuration_eV": 0.19, "starts_tried": 18}, {"distance_Å": 2.0, "screening": 0.000742, "electrons": "28 σ, 24 π, 5 δ", "spin": 1, "S²": 0.82, "highest_filled_level_eV": -2.68, "dipole_D": -2.07, "next_configuration_eV": 0.08, "starts_tried": 21}, {"distance_Å": 2.2, "screening": 0.000403, "electrons": "28 σ, 25 π, 4 δ", "spin": 1, "S²": 1.2, "highest_filled_level_eV": -2.54, "dipole_D": -2.68, "next_configuration_eV": 0.01, "starts_tried": 21}, {"distance_Å": 2.4, "screening": 0.000217, "electrons": "28 σ, 25 π, 4 δ", "spin": 1, "S²": 1.22, "highest_filled_level_eV": -2.69, "dipole_D": -2.61, "next_configuration_eV": 0.09, "starts_tried": 21}, {"distance_Å": 2.6, "screening": 0.000122, "electrons": "28 σ, 25 π, 4 δ", "spin": 1, "S²": 1.23, "highest_filled_level_eV": -2.82, "dipole_D": -2.44, "next_configuration_eV": 0.13, "starts_tried": 19}, {"distance_Å": 2.8, "screening": 7.33e-05, "electrons": "28 σ, 25 π, 4 δ", "spin": 1, "S²": 1.23, "highest_filled_level_eV": -2.93, "dipole_D": -2.18, "next_configuration_eV": 0.15, "starts_tried": 18}, {"distance_Å": 3.0, "screening": 4.7e-05, "electrons": "28 σ, 25 π, 4 δ", "spin": 1, "S²": 1.23, "highest_filled_level_eV": -3.0, "dipole_D": -1.85, "next_configuration_eV": 0.14, "starts_tried": 20}, {"distance_Å": 3.25, "screening": 2.79e-05, "electrons": "28 σ, 25 π, 4 δ", "spin": 1, "S²": 1.22, "highest_filled_level_eV": -3.07, "dipole_D": -1.41, "next_configuration_eV": 0.12, "starts_tried": 18}, {"distance_Å": 3.5, "screening": 1.57e-05, "electrons": "28 σ, 25 π, 4 δ", "spin": 1, "S²": 1.21, "highest_filled_level_eV": -3.12, "dipole_D": -1.01, "next_configuration_eV": 0.09, "starts_tried": 19}]}, "convergence_with_the_basis": [{"distance_Å": 0.35, "r²SCAN_eV": {"double_zeta": 3536.8, "triple_zeta": 3511.7, "quadruple_zeta": 3508.7}, "triple_over_quadruple_in_%": 0.1}, {"distance_Å": 0.8, "r²SCAN_eV": {"double_zeta": 314.6, "triple_zeta": 311.3, "quadruple_zeta": 310.5}, "triple_over_quadruple_in_%": 0.2}, {"distance_Å": 1.4, "r²SCAN_eV": {"double_zeta": 32.32, "triple_zeta": 31.79, "quadruple_zeta": 31.68}, "triple_over_quadruple_in_%": 0.3}, {"distance_Å": 2.0, "r²SCAN_eV": {"double_zeta": 3.838, "triple_zeta": 3.751, "quadruple_zeta": 3.729}, "triple_over_quadruple_in_%": 0.6}], "against_VASP": {"about": "How close VASP's PAW files can come. These are other runs than those above: r²SCAN without spin and with Fermi smearing of 0.3 eV, for the pair and its atoms, so that both codes treat spin and occupations alike. The values are free energies. VASP had its PBE-made files, a cubic box of 11 Å and the stated cutoff. Its error is against PySCF with all electrons, and includes those of its frozen cores, its overlapping spheres, its cutoff and its box, and that of PySCF's basis. The box's reached 3.5% in tests with Cs, at 3 eV. VASP's error is given as a percentage only where the all-electron repulsion is over 3 eV. A null is a run that didn't converge or finish, as VASP's may not where its spheres overlap far.", "values": [{"distance_Å": 0.9, "all_electrons_eV": 205.5, "VASP_eV": {"Ar and Y_sv at 400 eV": 149.9, "Ar_GW and Y_sv_GW at 900 eV": 208.0}, "error_in_%": {"Ar and Y_sv at 400 eV": -27.1, "Ar_GW and Y_sv_GW at 900 eV": 1.2}}, {"distance_Å": 1.0, "all_electrons_eV": 136.7, "VASP_eV": {"Ar and Y_sv at 400 eV": 106.4, "Ar_GW and Y_sv_GW at 900 eV": 139.5}, "error_in_%": {"Ar and Y_sv at 400 eV": -22.2, "Ar_GW and Y_sv_GW at 900 eV": 2.0}}, {"distance_Å": 1.1, "all_electrons_eV": 93.13, "VASP_eV": {"Ar and Y_sv at 400 eV": 78.32, "Ar_GW and Y_sv_GW at 900 eV": 94.94}, "error_in_%": {"Ar and Y_sv at 400 eV": -15.9, "Ar_GW and Y_sv_GW at 900 eV": 1.9}}, {"distance_Å": 1.2, "all_electrons_eV": 65.02, "VASP_eV": {"Ar and Y_sv at 400 eV": 58.49, "Ar_GW and Y_sv_GW at 900 eV": 65.87}, "error_in_%": {"Ar and Y_sv at 400 eV": -10.0, "Ar_GW and Y_sv_GW at 900 eV": 1.3}}, {"distance_Å": 1.3, "all_electrons_eV": 45.21, "VASP_eV": {"Ar and Y_sv at 400 eV": 43.46, "Ar_GW and Y_sv_GW at 900 eV": 45.46}, "error_in_%": {"Ar and Y_sv at 400 eV": -3.9, "Ar_GW and Y_sv_GW at 900 eV": 0.5}}, {"distance_Å": 1.4, "all_electrons_eV": 31.63, "VASP_eV": {"Ar and Y_sv at 400 eV": 31.68, "Ar_GW and Y_sv_GW at 900 eV": 31.63}, "error_in_%": {"Ar and Y_sv at 400 eV": 0.2, "Ar_GW and Y_sv_GW at 900 eV": 0.0}}, {"distance_Å": 1.5, "all_electrons_eV": 22.2, "VASP_eV": {"Ar and Y_sv at 400 eV": 22.54, "Ar_GW and Y_sv_GW at 900 eV": 22.15}, "error_in_%": {"Ar and Y_sv at 400 eV": 1.5, "Ar_GW and Y_sv_GW at 900 eV": -0.2}}, {"distance_Å": 1.6, "all_electrons_eV": 15.56, "VASP_eV": {"Ar and Y_sv at 400 eV": 15.75, "Ar_GW and Y_sv_GW at 900 eV": 15.5}, "error_in_%": {"Ar and Y_sv at 400 eV": 1.2, "Ar_GW and Y_sv_GW at 900 eV": -0.4}}, {"distance_Å": 1.8, "all_electrons_eV": 7.518, "VASP_eV": {"Ar and Y_sv at 400 eV": 7.518, "Ar_GW and Y_sv_GW at 900 eV": 7.469}, "error_in_%": {"Ar and Y_sv at 400 eV": 0.0, "Ar_GW and Y_sv_GW at 900 eV": -0.7}}, {"distance_Å": 2.0, "all_electrons_eV": 3.555, "VASP_eV": {"Ar and Y_sv at 400 eV": 3.545, "Ar_GW and Y_sv_GW at 900 eV": 3.522}, "error_in_%": {"Ar and Y_sv at 400 eV": -0.3, "Ar_GW and Y_sv_GW at 900 eV": -0.9}}, {"distance_Å": 2.2, "all_electrons_eV": 1.677, "VASP_eV": {"Ar and Y_sv at 400 eV": 1.669, "Ar_GW and Y_sv_GW at 900 eV": 1.655}}]}, "run_times": ["a free atom's levels in PySCF, in r²SCAN and then Hartree–Fock, to choose its frozen core, 2 runs (1 atoms): 3 to 4 s each on 16 vCPUs (AMD EPYC).", "all-electron runs of a free atom in PySCF: a search of its configurations in r²SCAN, and then LDA, PBE0, ωB97M-V, Hartree–Fock, MP2 and CCSD(T), 2 runs (1 atoms): 6 to 101 s each on 16 vCPUs (AMD EPYC, Intel Xeon).", "all-electron runs of the pair at each distance in PySCF: a search of its configurations in r²SCAN, and then LDA, PBE0, ωB97M-V, Hartree–Fock, MP2 and CCSD(T) (2 atoms): 2,786 s on 32 vCPUs (Intel Xeon).", "a search of the pair's configurations, in all-electron Hartree–Fock in PySCF (2 atoms): 1,265 s on 16 vCPUs (Intel Xeon).", "all-electron runs of a free atom in PySCF, from each high-spin filling of its s and d orbitals: r²SCAN, LDA, PBE0, ωB97M-V, Hartree–Fock, MP2 and CCSD(T) (1 atoms): 120 s on 16 vCPUs (AMD EPYC).", "all-electron r²SCAN single points without spin in PySCF, of the pair and its atoms (2 atoms): 94 s on 16 vCPUs (Intel Xeon)."]}